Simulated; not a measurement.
{"compound": "Ga2I6", "formula": "Ga2I6", "g_per_mol": 900.9, "ligands_with_charges_guessed_from_their_bond_lengths": {"I": "[I-], bound 4 by 1 I, 2 by 1 I to 2 metal atoms"}, "crystal": "The start is a measured structure (Troyanov et al., 2004, Zeitschrift fuer Kristallographie (149,1979-) 219 88; COD 8103999). As it's used here, it's in P2_1/c and is made of molecules, with 2 Ga2I6 in a primitive cell.", "method": "Plane-wave PAW DFT in VASP 6.6.1, at 520 eV, without spin–orbit coupling. rev-vdW-DF2 relaxed the crystal, with its cell and in its starting symmetry unless a mode at Γ proved clearly unstable, and the free molecule. r²SCAN-D4, r²SCAN+rVV10 and, in all but the dearest crystals, PBE0-D4 are single points on those structures. The compound is taken to stay this crystal and to evaporate whole: melting, other crystal forms, the loss of a ligand and decomposition weren't calculated, so a value doesn't show that it can be sublimed. Each molecule is in a cube that keeps it over 9 Å from its images, with a dipole correction. The crystal's k-mesh is 3×2×2 for its energies, in a primitive cell of 6.0×9.6×11.8 Å. PBE0's exact exchange is cut off at 7 Å in both phases. No other size of molecule was tried in the vapour. Every method shares rev-vdW-DF2's harmonic vibrations. The crystal has no thermal expansion or disorder, which overstates the entropy of sublimation and the pressure. The gas is ideal, with one conformer and any mirror image. Above its melting point the real pressure is the liquid's, which is lower. The vibrations come from finite differences, of 0.007 Å in the gas and 0.015 Å in the crystal, in a cell of 128 atoms at one k-point, with Phonopy and no dipole–dipole correction. Imaginary modes count as real, and none as under 8 cm⁻¹.", "known_errors": ["In a check against measurements, rev-vdW-DF2 met our marks for enthalpies and temperatures, but missed our mark for changes between like compounds. They're mostly halides, carbonyls, cyclopentadienyls and β-diketonates, with no amide or alkoxide. Some vibrations, single points and gases' shapes were redone after its first scores.", "On 69 measured crystals the enthalpy's mean error was 13% in rev-vdW-DF2, 13% in r²SCAN-D4, 19% in r²SCAN+rVV10 and 11% in PBE0-D4, with biases of +8%, +3%, +17% and +3%. Part of that is the measurements', as two of one compound differ by 13% on average, in the 39 that have several. In rev-vdW-DF2 the change between 92 like pairs was off by 14 kJ/mol (81% of its mean size), with the right sign in 40 of the 53 changes of 10 kJ/mol or more.", "On 29, the kelvins at which a measured pressure is reached were off by 8%, 12%, 8% and 12%, in that order of methods, and the pressures by a mean 1.0, 1.6, 1.0 and 1.7 powers of ten. For the 16 metal-organics, hypothetical packings included, log10 of the calculated pressure over the measured one averaged +1.2, +1.9, +0.1 and +2.4, and 9 M(acac)3's entropies of sublimation were 12 to 20% too high, which r²SCAN+rVV10's high enthalpies offset.", "Hypothetical packings were off by 24% in 25 enthalpies and 15% in 6 temperatures, in rev-vdW-DF2. The worst temperature, ZrBr4's, was off by -44%.", "A second DFT program, our DFT code, repeated 44 early crystals' static energies on the same structures. It differed by a mean 1.5% in r²SCAN+rVV10, but was always lower in rev-vdW-DF2: by 4 to 7% for compounds with carbon, and by up to 18% for halides.", "In small crystals, 680 eV (six tested) or finer grids (five) moved the static energies by 0.6% at most. Another 3 Å on the least vacuum and the mesh's least repeat (eleven) moved them by up to 0.3%, or 2% in SbI3. A larger cell for the vibrations moved six crystals' entropies by up to 1.6%, and their lowest optical modes by up to 7%, but in 39 whose first cell had forces of over 0.04 eV/Å it moved the entropy by up to 6%, and in 17 of those a low mode by 10 to 58%. ", "For a random 30 early molecules of over 35 atoms, a longer search of the gas's shapes, from another seed, gained at most 0.6 kJ/mol (0.3% of the static energy). "], "spin": {"net_unpaired_electrons": "0", "about": "No other spin of the crystal's own molecule was calculated. The monomer's spin was chosen separately."}, "sublimation": [{"change": "Ga2I6, crystal → Ga2I6, gas", "static_energy_kJ_per_mol": {"rev-vdW-DF2": 130.5, "r²SCAN-D4": 103.6, "r²SCAN+rVV10": 118.1, "PBE0-D4": 158.6, "range": "55.0 kJ/mol, 43% of their mean size"}, "enthalpy_at_298_K_kJ_per_mol": {"rev-vdW-DF2": 125.6, "r²SCAN-D4": 98.7, "r²SCAN+rVV10": 113.1, "PBE0-D4": 153.6, "range": "54.9 kJ/mol, 45% of their mean size"}, "entropy_at_298_K_and_1_bar_J_per_mol_K": 215, "zero_point_change_kJ_per_mol": -1.4}, {"change": "1/2 Ga2I6, crystal → GaI3 (the monomer), gas", "static_energy_kJ_per_mol": {"rev-vdW-DF2": 102.2, "r²SCAN-D4": 89.5, "r²SCAN+rVV10": 99.4, "PBE0-D4": 123.6, "range": "34.1 kJ/mol, 33% of their mean size"}, "enthalpy_at_298_K_kJ_per_mol": {"rev-vdW-DF2": 97.3, "r²SCAN-D4": 84.6, "r²SCAN+rVV10": 94.5, "PBE0-D4": 118.7, "range": "34.1 kJ/mol, 35% of their mean size"}, "entropy_at_298_K_and_1_bar_J_per_mol_K": 178, "zero_point_change_kJ_per_mol": -1.3}], "vapour_pressure_over_the_crystal": {"°C": [25, 100, 150, 200], "log10_Pa": {"rev-vdW-DF2": [-2.8, 0.7, 2.2, 3.5], "r²SCAN-D4": [-0.4, 2.7, 4.2, 5.4], "r²SCAN+rVV10": [-2.2, 1.1, 2.7, 4.0], "PBE0-D4": [-6.5, -2.3, -0.4, 1.1], "range": [6.1, 5.0, 4.6, 4.3]}, "K_at_which_it_is_133_Pa_(1_Torr)": {"rev-vdW-DF2": 419, "r²SCAN-D4": 356, "r²SCAN+rVV10": 403, "PBE0-D4": 514, "range": "158 K, 37% of their mean size"}, "share_of_the_molecules_there": {"Ga2I6": {"rev-vdW-DF2": 0.026, "r²SCAN-D4": 0.43, "r²SCAN+rVV10": 0.26, "PBE0-D4": 0.024}, "GaI3 (the monomer)": {"rev-vdW-DF2": 0.97, "r²SCAN-D4": 0.57, "r²SCAN+rVV10": 0.74, "PBE0-D4": 0.98}}}, "parts_of_the_first_static_energy_kJ_per_mol": {"parting_the_rigid_molecules_in_rev-vdW-DF2": 132.3, "their_relaxing_in_the_gas_in_rev-vdW-DF2": -1.8, "the_D4_term_of_r²SCAN-D4": 68.9, "the_D4_term_of_PBE0-D4": 166.3}, "in_rev-vdW-DF2": {"mean_bonds_Å": {"measured": {"Ga–I": 2.587}, "relaxed_crystal": {"Ga–I": 2.613}, "gas": {"Ga–I": 2.605}}, "crystal": {"density_g_per_cm3": 4.654, "short_contacts_between_molecules_Å": {"I···I": 4.05}, "lowest_optical_modes_at_Γ_cm-1": "23 28 29 30 32 33 36 36 36 42 45 47", "space_group": "P2_1/c", "hall_symbol": "-P 2ybc", "cell_Å_and_degrees": [9.578, 5.982, 11.766, 90.0, 107.552, 90.0], "fractional_sites": "I 0.3338 0.7570 0.7153; I 0.3332 0.2409 0.4483; I 0.0007 0.7347 0.3786; Ga 0.1990 0.4987 0.5490"}, "gas": {"Ga2I6": {"search": "The learned potential OrbMol-v2 relaxed 8 shaken starts, with any groups turned, and no other isomer tried. DFT relaxed the shape that it has in the crystal's start, and the potential's lowest. They ended within 0.3 kJ/mol.", "ligand_atoms_at_bonding_distance": "Ga has 4 I (×2)", "dipole_D": 0.53, "symmetry_within_0.3_Å": {"symmetry_number": 2}, "lowest_modes_cm-1": "10 27 37 42 47 55 59 64 68 81 114 123", "structure_Å": "I 0.975 -2.735 1.767; I -2.629 -0.558 2.933; I 2.650 -0.316 -2.105; I -0.205 2.942 -2.669; I -1.460 -0.836 -1.154; I 0.704 1.472 1.224; Ga -0.652 -0.866 1.434; Ga 0.586 0.922 -1.428"}, "GaI3 (the monomer)": {"search": "The learned potential OrbMol-v2 relaxed 24 shaken starts, with its groups turned and its ligands swung about the metal. DFT relaxed the shape that it has in the crystal's start, and the potential's lowest. They ended within 0.3 kJ/mol.", "net_unpaired_electrons": 0, "ligand_atoms_at_bonding_distance": "Ga has 3 I", "dipole_D": 0.0, "symmetry_within_0.3_Å": {"symmetry_number": 6}, "lowest_modes_cm-1": "57 57 86 149 271 271", "structure_Å": "I -1.155 -0.834 -2.034; I -0.998 1.849 1.324; I 2.153 -1.015 0.710; Ga 0.000 0.000 0.000"}}}, "run_times": ["r²SCAN single point on a molecule, to choose its spin, in VASP, 2 runs (4 to 8 atoms): 27 to 44 s each on 16 vCPUs (AMD EPYC, Intel Xeon).", "rev-vdW-DF2 relaxation of a crystal and its cell in VASP (16 atoms): 200 s on 16 vCPUs (AMD EPYC).", "rev-vdW-DF2 force constants of a crystal by finite differences in VASP, 2 runs (128 atoms): 13,379 to 13,381 s each on 16 vCPUs (AMD EPYC).", "phonons and free energies from the force constants, in Phonopy (16 atoms): 3 s on 4 vCPUs (AMD EPYC).", "single points on a crystal, up to r²SCAN+rVV10, in VASP (16 atoms): 208 s on 16 vCPUs (AMD EPYC).", "single points on a crystal, up to PBE0, in VASP (16 atoms): 1,266 s on 16 vCPUs (AMD EPYC).", "rev-vdW-DF2 single point on a molecule in its crystal's shape, in VASP (8 atoms): 58 s on 16 vCPUs (AMD EPYC).", "a search of a molecule's shapes, with the learned potential OrbMol-v2, 2 runs (4 to 8 atoms): 11 to 12 s each on 8 vCPUs (AMD EPYC).", "rev-vdW-DF2 relaxation of a molecule in VASP, 4 runs (4 to 8 atoms): 78 to 292 s each on 16 vCPUs (AMD EPYC, Intel Xeon).", "rev-vdW-DF2 force constants of a molecule by finite differences in VASP, 2 runs (4 to 8 atoms): 323 to 844 s each on 16 vCPUs (AMD EPYC, Intel Xeon).", "single points on a molecule, up to r²SCAN+rVV10, in VASP, 2 runs (4 to 8 atoms): 174 to 214 s each on 16 vCPUs (AMD EPYC).", "single points on a molecule, up to PBE0, in VASP, 2 runs (4 to 8 atoms): 62 to 88 s each on 16 vCPUs (AMD EPYC)."]}